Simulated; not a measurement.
{"material": "bilayer Nb₃SBr₇", "family": "bilayers of layered halides, oxides and other crystals", "design": {"layer": "Nb3SBr7"}, "joint": "bilayer Nb₃SBr₇", "method": "Two layers in vacuum, at 0 K, with their atoms and lattice relaxed in r²SCAN+rVV10 (PAW, 500 eV, and 700 eV for the lattice). They are also pressed up to 1.2 Å closer and relaxed again, and the lower minimum is kept. Stiffnesses are those between the layers' centres of mass, with each plane of atoms free to move as a whole, and that for shear is the mean of two directions. The parted layers keep the joint's lattice. Where a crystal has two unlike gaps that alternate, only one is calculated. Band gaps are found on a k-mesh, where any spin–orbit shift is r²SCAN's, and any shift to HSE06 is interpolated from a mesh that may be coarser. Energies and forces have no spin–orbit coupling or dipole correction. No other stacking, magnetic order or charge-density wave is sought.", "check_against_measurements": {"summary": "The gap was compared with those of 43 bulk crystals (Crystallography Open Database), 36 of them with halogens outermost. On the 40 that gave a value it was 0.02 Å too wide on average, and 0.11 Å off in a change between two of them, against 1.0 Å for predicting none. Only three had gaps under 2 Å, which came out about 0.16 Å too narrow, and without them the error is 0.09 Å against 0.46. All but one had at most 8 atoms in a layer's cell, as only half of the list does. The comparison leaves out hydroxides, which are unchecked, and five layers with pnictogens outermost that had been compared earlier, one of which was 1.1 Å wider than its bulk crystal. The stiffnesses were compared with 13 crystals' each, nearly all from a bulk crystal's elastic constants or vibrations, which needn't be a bilayer's. A change in the shear stiffness was off by a factor of 2.3, against 2.7 for predicting none, and one in the normal stiffness by a factor of 2.6, which is no better than predicting none. Without that same pnictogen the factors are 1.5 and 1.9. The work of separation is unchecked.", "properties": {"gap between the layers": {"bar": "met", "least_change_taken_as_resolved": "0.35 Å"}}, "failed": {"normal stiffness": "an error in a change of 0.96 in the logarithm, against a bar of 0.25 and 0.88 for predicting no change"}}, "start": "The layers began as they lie in a library's structure of the crystal, in space group 156, which a learned potential had relaxed. Their gap began at 3.34 Å. Once relaxed, they were pressed 1.2 Å closer and relaxed again, which led to the same energy, within 0.002 J/m².", "spins": "The calculation has no spin polarisation, since parallel spins didn't lower the energy of one layer, as it began, by over 5 meV a cell.", "k_mesh": [9, 9], "values": {"normal_stiffness_GPa_per_nm": 54.1, "breathing_mode_per_cm": 30.4, "breathing_mode_share_of_rigid_motion": 1.0, "shear_stiffness_GPa_per_nm": 13.8, "shear_modes_per_cm": [15.3, 15.3], "gap_between_outermost_nuclei_angstrom": 2.94, "nearest_atoms": "Br–S", "nearest_distance_angstrom": 3.6, "work_of_separation_J_per_m2": 0.255, "rigid_pull_angstrom_and_J_per_m2": [[-0.3615, 0.0551], [-0.1815, 0.0114], [-0.0015, 0.0], [0.1785, 0.0074], [0.3585, 0.0247], [0.5385, 0.0463], [0.7185, 0.0688], [0.8985, 0.0903], [1.0785, 0.1099]], "one_layer_as_it_lies_in_the_joint": {"method": "HSE06 plus r²SCAN's spin–orbit shift", "band_gap_eV": 1.67}, "bilayer": {"method": "HSE06 plus r²SCAN's spin–orbit shift", "band_gap_eV": 0.73}}, "structure_before_relaxing": {"lattice_angstrom": [[7.2495, 0.0, 0.0], [-3.6247, 6.2782, 0.0], [0.0, 0.0, 25.92]], "symbols": ["Nb", "Nb", "Br", "Nb", "Br", "S", "Br", "Br", "Br", "Br", "Br", "Nb", "Nb", "Br", "Nb", "Br", "S", "Br", "Br", "Br", "Br", "Br"], "positions_angstrom": [[5.782, 0.847, 9.584], [1.467, 0.847, 9.584], [0.0, 2.092, 11.291], [3.625, 4.584, 9.584], [1.813, 5.232, 11.291], [0.0, 0.0, 7.874], [3.625, 2.093, 10.99], [5.426, 3.133, 8.138], [3.625, 0.012, 8.138], [-1.813, 5.232, 11.291], [1.823, 3.133, 8.138], [5.782, 0.847, 16.339], [1.467, 0.847, 16.339], [0.0, 2.092, 18.046], [3.625, 4.584, 16.339], [1.813, 5.232, 18.046], [0.0, 0.0, 14.629], [3.625, 2.093, 17.746], [5.426, 3.133, 14.893], [3.625, 0.012, 14.893], [-1.813, 5.232, 18.046], [1.823, 3.133, 14.893]], "layer": [0, 0, 0, 0, 0, 0, 0, 0, 0, 0, 0, 1, 1, 1, 1, 1, 1, 1, 1, 1, 1, 1]}, "structure": {"lattice_angstrom": [[7.11, 0.0, 0.0], [-3.555, 6.1575, 0.0], [0.0, 0.0, 25.92]], "symbols": ["Nb", "Nb", "Br", "Nb", "Br", "S", "Br", "Br", "Br", "Br", "Br", "Nb", "Nb", "Br", "Nb", "Br", "S", "Br", "Br", "Br", "Br", "Br"], "positions_angstrom": [[5.672, 0.83, 9.787], [1.438, 0.83, 9.787], [0.0, 2.084, 11.489], [3.555, 4.497, 9.787], [1.751, 5.116, 11.489], [0.0, 0.0, 8.06], [3.555, 2.052, 11.208], [5.355, 3.092, 8.358], [3.555, -0.026, 8.358], [-1.751, 5.116, 11.489], [1.755, 3.092, 8.358], [5.672, 0.83, 16.152], [1.438, 0.83, 16.152], [0.0, 2.079, 17.862], [3.555, 4.497, 16.152], [1.754, 5.118, 17.862], [0.0, 0.0, 14.429], [3.555, 2.052, 17.562], [5.355, 3.092, 14.722], [3.555, -0.026, 14.722], [-1.754, 5.118, 17.862], [1.755, 3.092, 14.722]], "layer": [0, 0, 0, 0, 0, 0, 0, 0, 0, 0, 0, 1, 1, 1, 1, 1, 1, 1, 1, 1, 1, 1]}, "run_times": ["r²SCAN+rVV10 single points, 2 runs (11 atoms): 19 to 40 s each on 16 vCPUs (AMD EPYC).", "r²SCAN+rVV10 relaxation of the lattice in the DFT code, 2 runs (22 atoms): 167 to 469 s each on 16 vCPUs (AMD EPYC, Intel Xeon).", "r²SCAN+rVV10 relaxation, 3 runs (11 to 22 atoms): 32 to 59 s each on 16 vCPUs (AMD EPYC, Intel Xeon).", "r²SCAN+rVV10 single points, 9 runs (22 atoms): 122 to 450 s each on 16 vCPUs (AMD EPYC).", "r²SCAN+rVV10 band edges, 4 runs (11 to 22 atoms): 8 to 22 s each on 16 vCPUs (AMD EPYC).", "r²SCAN spin–orbit band edges (11 atoms): 42 s on 16 vCPUs (AMD EPYC).", "HSE06 band edges, 2 runs (11 to 22 atoms): 24 to 158 s each on 16 vCPUs (AMD EPYC, Intel Xeon).", "r²SCAN spin–orbit band edges (22 atoms): 62 s on 60 vCPUs (AMD EPYC)."]}